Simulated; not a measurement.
{"formula": "S", "space_group": "R-3", "property": "relaxed structure and ground state", "method": {"name": "r²SCAN+rVV10", "program": "dft", "in_general": "The crystal is relaxed with density functional theory in a plane-wave PAW code, using r²SCAN+rVV10, with spin. That is r²SCAN, a meta-GGA functional, with the nonlocal rVV10 term for dispersion forces. DFT starts from a learned potential's guess (PET-MAD or PET-OMat) where that lies near the starting structure, and from the starting structure too where the guess goes far. A few collinear magnetic orders are tried wherever a moment survives, and the relaxation keeps the starting symmetry unless such an order lowers it. All this is at 0 K, for perfectly ordered crystals, without zero-point energy, spin–orbit coupling or a Hubbard U."}, "structure": {"cell": {"a": 10.724, "c": 4.176}, "sites": [["S", "18f", 0.0425, 0.1917, 0.1062]], "relaxed_in": "r²SCAN+rVV10", "starting_structure": "a measured one from the Crystallography Open Database", "before_relaxation": {"space_group": "R-3", "cell": {"a": 10.818, "c": 4.28}, "sites": [["S", "18f", 0.0428, 0.1882, 0.1055]]}}, "values": {"volume_Å3_per_atom": 23.11, "density_g_per_cm3": 2.3, "formation_energy_eV_per_atom": 0.04, "cohesive_energy_eV_per_atom": 3.04, "band_gap_eV": 2.1, "least_direct_gap_eV": 2.2, "magnetic_order": "none"}, "measured": ["Measured at an unlisted temperature: a = 10.818 Å and c = 4.280 Å (Donohue et al., Journal of the American Chemical Society, 1961; COD 9012311). The relaxed volume is 4.1% smaller. In the measured cell, the relaxed fractional coordinates put every atom within 0.04 Å of its measured place."], "notes_on_the_results": {"notes": ["Relaxed S: space group R-3, 6 atoms in the primitive cell, 23.11 Å³ per atom, 2.30 g/cm³", "Neighbours: S has 2 S at 2.07 Å (103° apart).", "The strongest bonds, judged by their lengths, form separate S₆ groups, and the shortest contact between those is S–S at 3.40 Å.", "Formation energy: 0.040 eV per atom, from orthorhombic S₈ (space group Fddd).", "Magnetism: no moments survive from a start with parallel spins.", "Band gap (r²SCAN+rVV10): 2.10 eV, indirect, from the zone-boundary point k = (0, 1, 0.5) to a point near k = (0.48, −0.42, 0.15). The least direct gap is 2.20 eV, at the zone-boundary point k = (0, 1, 0.5). Here k is in the reciprocal axes of the conventional cell."]}, "run_times": {"this_calculation": ["r²SCAN+rVV10 single point (6 atoms, 56 k-points, spin-polarised): 5 s on 4 vCPUs (Intel Xeon).", "r²SCAN+rVV10 relaxation (6 atoms, 56 k-points, 9 steps): 6 s on 4 vCPUs (AMD EPYC).", "r²SCAN+rVV10 relaxation (6 atoms, 320 k-points, 2 steps): 5 s on 16 vCPUs (Intel Xeon).", "r²SCAN+rVV10 single point with band energies, 3 runs (6 atoms, 112 k-points): from 4 s (bands at 40 k-points) to 7 s (bands at 79 k-points) on 4 vCPUs, summing to 15 s.", "Together these used 3.1 vCPU-minutes."]}}